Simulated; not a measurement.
{"formula": "SrTeO4", "space_group": "P2/c", "property": "refractive index and optical absorption", "method": {"name": "r²SCAN by independent particles, moved to HSE06's gap, without excitons, local fields, phonons or spin–orbit coupling", "program": "dft", "known_error": "In our tests on 54 crystals with direct gaps over 1.2 eV, it missed the refractive index measured below the gap by 3% on average, while Abbe numbers were about a quarter too high, and absorption near the edge was often only half the measured."}, "notes": ["If p, d or f levels of Te form a band edge, spin–orbit coupling mixes them, which can brighten a weak or forbidden transition, though not one that parity forbids, and can shrink the spread between polarisations.", "The onsets share the error of HSE06's gap. In our tests on 150 semiconductors to which it gave 1 to 4 eV, HSE06 missed the measured gap by 0.3 eV on average, and was up to about 1 eV too narrow in ionic ones.", "The remaining notes are on the crystal's structure and ground state.", "The gap in r²SCAN is typically 20 to 30% too narrow, by our tests."], "structure": {"cell": {"a": 5.471, "b": 6.084, "c": 5.274, "beta": 93.17}, "sites": [["Sr", "2e", 0, 0.1851, 0.25], ["Te", "2f", 0.5, 0.6529, 0.25], ["O", "4g", 0.2623, 0.1499, 0.6396], ["O", "4g", 0.3123, 0.4122, 0.0564]], "relaxed_in": "r²SCAN", "starting_structure": "a guess, made by putting other elements into another crystal's structure, and relaxing or resizing it with learned potentials"}, "values": {"refractive_index_at_long_wavelengths": 1.83, "electronic_permittivity": 3.36, "refractive_index_at_589_nm": 1.87, "refractive_index_at_589_nm_by_polarisation": {"at 26° from a": 1.84, "along b": 1.86, "at 29° from c": 1.89}, "birefringence_at_long_wavelengths": 0.044, "birefringence_at_589_nm": 0.051, "abbe_number": 34, "onset_of_direct_absorption_at_1_per_μm_eV": 4.3, "onset_above_band_gap_eV": 0.56, "onset_of_direct_absorption_at_10_per_μm_eV": 4.8, "direct_absorption_at_589_nm_per_μm": 0, "efficiency_of_an_ideal_solar_cell_0.5_μm_thick_by_direct_absorption_percent": 0.0}, "ground_state": {"method": "r²SCAN", "program": "dft", "energy_above_hull_meV_per_atom": 69, "magnetic_order": "none"}, "notes_on_the_results": {"notes": ["Every transition is moved up by 1.11 eV, which makes the least direct gap 3.74 eV, as in HSE06. That is also its band gap.", "The transition across r²SCAN's least direct gap, at Γ, is forbidden or nearly so: its Kane energy 2|p|²/m is under 0.01 eV. The first transition at that point whose mean Kane energy is 1 eV or more lies 0.55 eV higher.", "Direct absorption that is under 1 per μm, but can still matter in a thick piece, begins at the least direct gap of 3.74 eV.", "Some polarisation reaches 1 per μm at 4.21 eV, and at 4.47 eV all of them do, a spread of 0.25 eV. The first polarisation lies at 3° from a and the last along b, 90° apart.", "Up to 11 eV, the mean ε₂, smoothed by 0.1 eV, has peaks of 1.7 at 6.0 eV, 5.4 at 10.0 eV and 6.3 at 10.9 eV.", "The remaining notes are on the crystal's structure and ground state.", "The crystal lies 69 meV per atom above another structure of this formula, a measured one (COD 2020520) in space group Pbcn."]}, "run_times": {"this_property": ["HSE06 single point with band energies (12 atoms, 54 k-points, bands at 7 k-points): 10 s on 16 vCPUs (AMD EPYC).", "r²SCAN single point with independent-particle optics (12 atoms, 96 k-points, 48-point k-mesh for the optics, 98 bands, k·p interpolation between the k-points): 60 s on 4 vCPUs (Intel Xeon).", "r²SCAN single point with independent-particle optics (12 atoms, 96 k-points, 1 k-point for the optics, 30 empty bands): 17 s on 4 vCPUs (Intel Xeon).", "Together these used 7.8 vCPU-minutes."]}}